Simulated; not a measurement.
{"formula": "HgI", "space_group": "I4/mmm", "property": "Bader charges", "method": {"name": "r²SCAN+rVV10, with Bader's analysis of the density", "program": "our DFT code", "known_error": "In our tests on over 100 crystals, our DFT code's and VASP's mean charges of an element differed by 0.01 e in the median, and by about 0.3 e at most, in perchlorates, where our DFT code's match a calculation with all the electrons."}, "notes": ["A Bader charge is not an oxidation state: in a salt it's usually smaller, and in an alloy it also counts how the atoms share the space.", "Our own script averages the atoms' charges, and gives any maximum of the density on a bond between two like atoms of a non-metal or metalloid to those atoms.", "The values leave out spin–orbit coupling."], "caution": "The crystal's structure or ground state is in some doubt; see the notes after the results.", "values": {"mean_charges_e": {"Hg": 0.32, "I": -0.32}, "mean_basin_volumes_Å3": {"Hg": 28.9, "I": 41.4}}, "structure": {"cell": {"a": 4.89, "c": 11.753}, "sites": [["Hg", "4e", 0, 0, 0.1111], ["I", "4e", 0, 0, 0.3467]], "relaxed_in": "r²SCAN+rVV10", "starting_structure": "a measured one from the Crystallography Open Database"}, "ground_state": {"method": "r²SCAN+rVV10", "program": "our DFT code", "energy_above_hull_meV_per_atom": 0, "magnetic_order": "none"}, "notes_on_the_results": {"notes": ["The remaining notes are on the crystal's structure and ground state.", "In our tests on crystals of molecules, so narrow a gap in r²SCAN+rVV10 was typically 25 to 40% narrower than HSE06's, which may itself be too narrow."]}, "run_times": {"this_property": ["Our DFT code, r²SCAN+rVV10 single point with Bader charges (4 atoms, 256 k-points): 12 s on 4 vCPUs (AMD EPYC)."]}}